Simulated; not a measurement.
{"formula": "Nb5Ge3", "space_group": "I4/mcm", "property": "relaxed structure and ground state", "method": {"name": "BEEF-vdW", "program": "VASP 6.6.1", "in_general": "The crystal is relaxed with density functional theory in VASP, a plane-wave PAW code, using BEEF-vdW, a nonlocal van der Waals functional that was trained on molecules, solids and surfaces, with spin. DFT starts from a learned potential's guess (PET-MAD or PET-OMat) where that lies near the starting structure, and from the starting structure too where the guess goes far. A few collinear magnetic orders are tried wherever a moment survives, and the relaxation keeps the starting symmetry unless such an order lowers it. All this is at 0 K, for perfectly ordered crystals, without zero-point energy, spin–orbit coupling or a Hubbard U. VASP gives the energies, forces and stresses, and our own optimiser moves the atoms and the cell, with the stress corrected for the finite cutoff."}, "structure": {"cell": {"a": 10.231, "c": 5.166}, "sites": [["Nb", "4b", 0, 0.5, 0.25], ["Nb", "16k", 0.0757, 0.2225, 0], ["Ge", "4a", 0, 0, 0.25], ["Ge", "8h", 0.1656, 0.6656, 0]], "relaxed_in": "BEEF-vdW", "starting_structure": "a calculated one from the Materials Project", "before_relaxation": {"space_group": "I4/mcm", "cell": {"a": 10.213, "c": 5.162}, "sites": [["Nb", "4b", 0, 0.5, 0.25], ["Nb", "16k", 0.0757, 0.2223, 0], ["Ge", "4a", 0, 0, 0.25], ["Ge", "8h", 0.1652, 0.6652, 0]]}}, "values": {"volume_Å3_per_atom": 16.9, "density_g_per_cm3": 8.38, "formation_energy_eV_per_atom": -0.462, "band_gap_eV": 0.0, "magnetic_order": "none"}, "notes_on_the_results": {"notes": ["Relaxed Nb₅Ge₃: space group I4/mcm, 16 atoms in the primitive cell, 16.90 Å³ per atom, 8.38 g/cm³", "Neighbours: Nb1 has 10 Nb (2 at 2.58 and 8 at 3.21 Å) and 4 Ge at 2.72 Å. Nb2 has 6 Ge at 2.71 to 2.97 Å and 9 Nb at 2.92 to 3.40 Å. Ge1 has 2 Ge at 2.58 Å and 8 Nb at 2.73 Å. Ge2 has 10 Nb (2 at 2.71, 4 at 2.72 and 4 at 2.97 Å).", "Formation energy: −0.462 eV per atom, from bcc Nb (space group Im-3m) and Ge (space group Fd-3m).", "Magnetism: no moments. No lower state came from starting with parallel spins.", "Band gap (BEEF-vdW): none, so it is a metal. The density of states at the Fermi level, averaged over about 0.1 eV, is 0.50 per eV per atom."]}, "run_times": {"this_calculation": ["VASP, BEEF-vdW single point, 4 runs (16 atoms): from 63 s (81 k-points, light settings) to 2.9 min (160 k-points) on 32 vCPUs, summing to 7.2 min.", "The learned potential PET-OMat, finite-difference Hessian to precondition DFT's relaxation, 2 runs (16 atoms): 9 to 12 s each on 4 vCPUs (AMD EPYC).", "VASP, BEEF-vdW relaxation, 2 runs (16 atoms): 7.2 min (81 k-points, 4 steps) and 8.5 min (160 k-points, 3 steps) on 32 vCPUs (AMD EPYC).", "VASP, BEEF-vdW single point with band energies (16 atoms, 160 k-points, bands at 51 k-points): 3.7 min on 32 vCPUs (Intel Xeon).", "Together these used 14 vCPU-hours."]}}